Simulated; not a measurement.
{"material": "amorphous SiO₂/largely crystalline HfO₂ with an oxide layer of 50% Ca and 50% Zr", "family": "dipole layers between amorphous silica and largely crystalline hafnia", "design": {"dopant": "Zr", "codopant": "Ca", "share": 50}, "added_cations_1e14_per_cm2": {"Ca": 3.63, "Zr": 3.63}, "method": "Learned potentials made this structure. NEP89 quenched the two films, and PET-MAD relaxed them, and then, with every mass set to 25 u, melted the middle of the stack at 5000 K, held it at 3200 K for 4.5 ps, cooled it to 1400 K in 9 ps and then to 100 K, and relaxed it. r²SCAN at 500 eV (PAW, Γ point, dipole correction) then relaxed it for up to 12 steps, towards 0.12 eV/Å. Atoms tagged 0 stayed where the potentials put them, and those tagged 2 moved as one body. The undoped stacks' and crystalline oxides' values were calculated beforehand in the DFT code, with the same PAW files. A threshold shift is the vacuum step of a blank, which is the same stack with a layer of HfO₂, less this stack's.", "check_against_measurements": "This method missed its check: for six elements, differences between mean shifts were 0.32 V off, where 0.25 was allowed and predicting no change gives 0.44. That supports a large change's direction, and not its size. The other quantities are unchecked. No measured shift was compared for Ca. No measured shift was compared for Zr.", "limits": "There is no silicon channel, gate metal or fixed charge, and the layer was put at the interface by hand. The potentials have no explicit long-range electrostatics. PET-MAD's energies favour large dipoles more than r²SCAN's do, so it probably exaggerates differences between layers. The slab's free faces can set its gap. The melt's height is fixed by an assumed volume for each oxide, which the added thickness mostly repeats.", "note": "This is one small glass. Its step scatters from glass to glass by 0.6 to 1.2 V, depending on the layer, so only the mean of many is a prediction. A state's shares are as the DFT code divides it among the atoms, and another division would give other shares.", "zero_of_the_shifts": "The blank only adds HfO₂ to HfO₂, which should shift nothing, yet its vacuum step lies 0.26 ± 0.05 V from that of the stack with no layer, for an unknown cause. So the zero of these shifts is unsure by about that much, and those from the blank were mostly more negative than the measured ones.", "threshold_shift_of_all_cells_V": {"mean": -0.482, "standard_error": 0.075, "cells": 127, "mean_from_the_stack_with_no_layer": -0.213}, "r2SCAN": {"vacuum_step_hafnia_less_silica_eV": -1.141, "slab_gap_eV": 4.349, "highest_filled_state_shares": {"O": 0.94, "Si": 0.0, "Hf": 0.04, "Ca": 0.01, "Zr": 0.01}, "lowest_empty_state_shares": {"O": 0.4, "Si": 0.0, "Hf": 0.59, "Ca": 0.0, "Zr": 0.0}, "threshold_shift_V": -0.248, "largest_force_left_eV_per_angstrom": 0.071, "dopants": {"Ca": {"effective_coordination_number": 4.82, "oxygen_bond_angstrom": 2.32, "share_of_its_oxygens_on_Si": 0.45, "share_of_its_oxygens_on_Hf": 0.5}, "Zr": {"effective_coordination_number": 4.35, "oxygen_bond_angstrom": 2.016, "share_of_its_oxygens_on_Si": 0.31, "share_of_its_oxygens_on_Hf": 0.5}}, "Si_O_Si_bridges": 45, "oxygens_on_one_Si": 7, "O_O_bonds": 0}, "structure_from_the_learned_potentials": {"cell_angstrom": [10.5, 10.5, 29.0], "elements": "O O O Si O O Si Si O O O O O O Si O O Si Si O O O Si O O Si Si Si Si O O O Si Si O O O O O O O O O Si O Si O O O O O O Si Si Si O Si O Si O Si O O Si O Si Si O O O O O O O Hf O O O Hf O O O Hf O O O O Hf Hf Hf O Hf Hf Hf O Hf Hf O Hf O Hf Hf O O O Hf Hf O O O O O Hf O O O Hf O O O Hf Hf O Hf O Hf Hf O O O O O O O O O Hf O O O O O O O O Ca Zr O O O O O Zr O O Zr O O Zr O O Ca Ca Ca", "tags": "00101011101100111000011000001111010101111000110011001100011111110000110021212221121112122211212111211121221221111212221222212111111222112222121211111111111111111111", "positions_angstrom": [[1.993, 1.491, 8.884], [4.124, 2.274, 7.487], [10.254, 8.359, 13.611], [9.264, 4.665, 5.963], [8.567, 8.695, 10.0], [5.684, 2.677, 5.456], [4.733, 9.645, 9.484], [3.905, 3.832, 11.25], [7.921, 0.627, 10.324], [8.797, 4.752, 7.518], [7.086, 8.489, 12.197], [0.941, 5.923, 9.956], [2.145, 7.383, 7.948], [10.11, 0.345, 8.64], [6.743, 4.659, 10.882], [10.116, 8.316, 16.298], [3.568, 3.536, 9.694], [0.971, 0.713, 7.877], [4.201, 2.12, 5.882], [4.209, 0.537, 5.52], [8.827, 8.846, 5.973], [3.806, 2.385, 12.007], [8.68, 10.198, 9.252], [0.707, 1.694, 6.594], [6.186, 9.282, 5.952], [2.077, 8.446, 6.715], [9.853, 7.606, 6.283], [4.667, 9.713, 6.34], [3.804, 0.764, 11.773], [2.118, 8.312, 12.173], [8.273, 4.655, 11.707], [6.718, 4.637, 9.234], [0.854, 7.152, 8.912], [9.322, 3.499, 11.169], [7.365, 2.613, 7.587], [5.218, 4.766, 11.488], [4.688, 10.034, 7.929], [3.439, 8.783, 9.92], [0.708, 6.248, 12.664], [0.888, 8.514, 9.916], [2.314, 0.176, 11.306], [10.065, 7.369, 7.909], [2.804, 2.816, 5.309], [7.881, 3.848, 8.504], [4.786, 0.434, 10.483], [7.565, 1.613, 11.578], [1.689, 9.894, 7.319], [1.978, 3.761, 7.586], [0.317, 3.966, 11.506], [7.141, 6.473, 10.806], [3.549, 8.567, 6.039], [7.71, 10.076, 7.976], [2.128, 9.126, 10.788], [1.24, 5.273, 11.437], [2.926, 2.761, 8.454], [8.186, 3.61, 5.29], [1.425, 3.113, 6.2], [5.965, 8.65, 9.721], [9.256, 8.362, 14.958], [9.074, 2.148, 11.994], [7.146, 8.069, 10.611], [6.729, 2.892, 11.05], [6.924, 0.923, 12.868], [1.246, 7.697, 13.358], [9.304, 6.249, 5.546], [7.235, 2.443, 5.964], [7.643, 9.903, 6.365], [7.726, 0.898, 5.674], [9.03, 3.345, 9.583], [2.739, 4.859, 11.756], [0.268, 4.088, 5.63], [0.856, 7.983, 5.731], [8.24, 4.816, 23.658], [9.294, 8.206, 19.905], [1.696, 3.064, 23.282], [6.719, 1.247, 19.952], [8.238, 1.317, 23.653], [0.224, 10.065, 21.896], [9.611, 8.314, 22.183], [4.079, 1.285, 19.986], [6.422, 6.782, 18.017], [0.222, 3.066, 21.894], [5.316, 8.39, 18.462], [9.325, 1.321, 20.018], [8.984, 6.203, 17.913], [2.947, 10.072, 21.698], [6.752, 8.332, 19.933], [1.697, 10.065, 23.284], [1.697, 6.563, 23.277], [6.947, 6.564, 23.285], [1.923, 2.848, 14.764], [2.842, 3.083, 19.595], [4.363, 8.316, 22.18], [2.655, 10.1, 19.585], [2.991, 8.317, 23.65], [7.864, 10.064, 19.65], [7.804, 6.483, 19.573], [6.772, 4.641, 19.363], [6.944, 3.064, 23.282], [9.522, 3.129, 18.124], [7.88, 2.914, 19.468], [0.026, 4.887, 18.463], [0.548, 1.316, 23.71], [9.266, 4.885, 20.08], [2.991, 4.814, 23.648], [9.61, 1.315, 22.182], [0.103, 1.274, 18.33], [5.8, 8.318, 23.71], [5.473, 3.064, 21.892], [4.071, 8.306, 20.072], [4.494, 1.331, 16.237], [10.169, 1.298, 16.28], [5.343, 1.207, 18.251], [2.949, 6.566, 21.694], [4.07, 4.938, 19.955], [5.475, 6.566, 21.895], [4.358, 1.314, 22.182], [0.55, 4.817, 23.708], [0.187, 4.932, 16.37], [8.198, 10.065, 21.699], [6.946, 10.065, 23.282], [9.609, 4.815, 22.183], [8.241, 8.315, 23.656], [5.244, 5.079, 17.875], [0.55, 8.312, 23.708], [2.663, 6.614, 19.621], [0.064, 8.458, 18.296], [4.349, 3.096, 18.185], [1.148, 6.662, 18.141], [3.874, 6.796, 17.955], [8.914, 3.769, 14.855], [8.197, 6.565, 21.7], [0.225, 6.564, 21.888], [5.799, 4.815, 23.707], [3.984, 9.962, 18.046], [6.554, 9.996, 17.968], [4.362, 4.814, 22.178], [5.797, 1.314, 23.708], [2.944, 3.06, 21.695], [2.99, 1.316, 23.658], [1.583, 4.72, 19.724], [8.195, 3.068, 21.698], [1.55, 8.392, 19.842], [5.477, 10.066, 21.889], [6.624, 4.728, 16.449], [3.494, 9.87, 15.344], [8.394, 5.301, 16.012], [1.282, 10.078, 17.986], [8.471, 6.9, 14.756], [1.694, 2.86, 17.592], [7.031, 2.21, 17.711], [2.132, 7.767, 14.67], [3.302, 2.897, 16.212], [5.444, 9.056, 15.222], [4.303, 10.452, 13.096], [6.29, 9.675, 13.613], [1.574, 1.412, 19.763], [8.18, 9.539, 14.744], [0.127, 3.05, 15.561], [3.9, 4.756, 16.249], [9.221, 10.158, 18.142], [7.998, 0.618, 16.348], [2.228, 6.24, 16.199], [8.769, 6.703, 12.506]]}, "structure_after_r2SCAN": {"cell_angstrom": [10.5, 10.5, 29.0], "elements": "O O O Si O O Si Si O O O O O O Si O O Si Si O O O Si O O Si Si Si Si O O O Si Si O O O O O O O O O Si O Si O O O O O O Si Si Si O Si O Si O Si O O Si O Si Si O O O O O O O Hf O O O Hf O O O Hf O O O O Hf Hf Hf O Hf Hf Hf O Hf Hf O Hf O Hf Hf O O O Hf Hf O O O O O Hf O O O Hf O O O Hf Hf O Hf O Hf Hf O O O O O O O O O Hf O O O O O O O O Ca Zr O O O O O Zr O O Zr O O Zr O O Ca Ca Ca", "tags": "00101011101100111000011000001111010101111000110011001100011111110000110021212221121112122211212111211121221221111212221222212111111222112222121211111111111111111111", "positions_angstrom": [[1.993, 1.491, 8.884], [4.124, 2.274, 7.487], [10.174, 8.427, 13.495], [9.264, 4.665, 5.963], [8.55, 8.686, 9.987], [5.684, 2.677, 5.456], [4.714, 9.659, 9.478], [3.878, 3.845, 11.246], [7.925, 0.621, 10.334], [8.797, 4.752, 7.518], [7.046, 8.472, 12.153], [0.927, 5.931, 9.964], [2.145, 7.383, 7.948], [10.11, 0.345, 8.64], [6.715, 4.649, 10.857], [9.993, 8.376, 16.169], [3.56, 3.548, 9.689], [0.971, 0.713, 7.877], [4.201, 2.12, 5.882], [4.209, 0.537, 5.52], [8.827, 8.846, 5.973], [3.76, 2.398, 11.997], [8.679, 10.198, 9.253], [0.707, 1.694, 6.594], [6.186, 9.282, 5.952], [2.077, 8.446, 6.715], [9.853, 7.606, 6.283], [4.667, 9.713, 6.34], [3.748, 0.785, 11.73], [2.09, 8.336, 12.137], [8.234, 4.668, 11.681], [6.695, 4.62, 9.211], [0.854, 7.152, 8.912], [9.291, 3.506, 11.177], [7.365, 2.613, 7.587], [5.201, 4.76, 11.486], [4.688, 10.034, 7.929], [3.421, 8.801, 9.916], [0.686, 6.282, 12.664], [0.867, 8.524, 9.891], [2.26, 0.205, 11.26], [10.065, 7.369, 7.909], [2.804, 2.816, 5.309], [7.881, 3.848, 8.504], [4.753, 0.461, 10.457], [7.531, 1.613, 11.574], [1.689, 9.894, 7.319], [1.978, 3.761, 7.586], [0.279, 3.991, 11.525], [7.099, 6.468, 10.739], [3.549, 8.567, 6.039], [7.71, 10.076, 7.976], [2.098, 9.152, 10.756], [1.214, 5.287, 11.448], [2.926, 2.761, 8.454], [8.186, 3.61, 5.29], [1.425, 3.113, 6.2], [5.941, 8.661, 9.692], [9.146, 8.445, 14.829], [9.03, 2.164, 12.012], [7.116, 8.064, 10.569], [6.706, 2.886, 11.022], [6.847, 0.936, 12.85], [1.175, 7.769, 13.307], [9.304, 6.249, 5.546], [7.235, 2.443, 5.964], [7.643, 9.903, 6.365], [7.726, 0.898, 5.674], [9.024, 3.349, 9.586], [2.716, 4.872, 11.759], [0.268, 4.088, 5.63], [0.856, 7.983, 5.731], [7.926, 4.911, 23.523], [8.998, 8.303, 19.788], [1.382, 3.159, 23.147], [6.432, 1.359, 19.824], [7.924, 1.412, 23.519], [-0.09, 10.16, 21.762], [9.297, 8.409, 22.048], [3.793, 1.367, 19.843], [6.159, 6.883, 17.899], [-0.092, 3.161, 21.76], [5.051, 8.484, 18.33], [9.034, 1.411, 19.875], [8.736, 6.352, 17.79], [2.633, 10.166, 21.564], [6.46, 8.438, 19.809], [1.382, 10.16, 23.149], [1.383, 6.658, 23.143], [6.633, 6.659, 23.151], [1.679, 2.956, 14.638], [2.568, 3.171, 19.445], [4.048, 8.411, 22.045], [2.373, 10.191, 19.446], [2.677, 8.412, 23.515], [7.579, 10.165, 19.514], [7.521, 6.589, 19.444], [6.501, 4.734, 19.218], [6.629, 3.159, 23.148], [9.274, 3.235, 17.992], [7.612, 3.014, 19.328], [-0.253, 5.004, 18.359], [0.234, 1.41, 23.575], [8.972, 4.987, 19.95], [2.677, 4.909, 23.514], [9.296, 1.41, 22.048], [-0.174, 1.353, 18.2], [5.485, 8.413, 23.576], [5.158, 3.158, 21.757], [3.781, 8.401, 19.932], [4.262, 1.413, 16.108], [9.892, 1.391, 16.16], [5.072, 1.305, 18.129], [2.635, 6.661, 21.559], [3.785, 5.034, 19.826], [5.161, 6.661, 21.761], [4.044, 1.409, 22.048], [0.236, 4.912, 23.573], [-0.058, 5.029, 16.275], [7.884, 10.16, 21.564], [6.632, 10.16, 23.148], [9.294, 4.91, 22.048], [7.927, 8.41, 23.521], [5.01, 5.175, 17.707], [0.236, 8.407, 23.574], [2.407, 6.698, 19.488], [-0.208, 8.539, 18.195], [4.1, 3.197, 18.048], [0.892, 6.748, 18.042], [3.616, 6.883, 17.813], [8.719, 3.912, 14.709], [7.883, 6.66, 21.565], [-0.089, 6.659, 21.754], [5.484, 4.91, 23.572], [3.702, 10.041, 17.892], [6.278, 10.102, 17.85], [4.048, 4.909, 22.043], [5.482, 1.409, 23.574], [2.63, 3.155, 21.56], [2.675, 1.411, 23.523], [1.308, 4.792, 19.587], [7.88, 3.163, 21.564], [1.263, 8.485, 19.72], [5.163, 10.161, 21.755], [6.409, 4.864, 16.304], [3.374, 9.907, 15.274], [8.187, 5.421, 15.879], [0.999, 10.168, 17.877], [8.342, 7.002, 14.606], [1.462, 2.92, 17.432], [6.774, 2.308, 17.582], [2.029, 7.891, 14.635], [3.074, 2.986, 16.063], [5.364, 9.13, 15.181], [4.233, 10.445, 13.031], [6.19, 9.665, 13.535], [1.293, 1.514, 19.63], [8.079, 9.624, 14.641], [-0.104, 3.14, 15.461], [3.67, 4.849, 16.103], [8.944, 10.232, 18.002], [7.722, 0.713, 16.206], [1.986, 6.314, 16.112], [8.752, 6.729, 12.41]]}, "run_times": ["melt and quench of 2 cells with the learned potential PET-MAD, 64 runs (164 atoms): 1,963 to 5,732 s each on 4 vCPUs (AMD EPYC, Intel Xeon).", "r²SCAN relaxation, 127 runs (164 atoms): 104 to 916 s each on 16 vCPUs (AMD EPYC, Intel Xeon).", "HSE06 single point, 4 runs (164 atoms): 477 to 692 s each on 16 vCPUs (AMD EPYC, Intel Xeon)."]}